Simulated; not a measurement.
{"formula": "PtSe", "space_group": "P4_2/mmc", "property": "vacancy", "of": {"defect": "Se vacancy", "ends_as": "Pt on Se's site beside a vacancy of Pt", "charge": 0}, "method": {"name": "r²SCAN supercell, relaxed in a fixed cell", "program": "dft", "known_error": "In 25 pure metals the vacancy's energy was 0.3 eV from the measured one on average and up to 1.1 eV off, and five vacancies other than O's in compounds with a gap were 0.2 to 1.1 eV too low; no alloy or metallic compound was checked, and of magnetic compounds only two oxides, whose O vacancies were 0.3 and 0.9 eV too high."}, "notes": ["It is in a supercell of 64 atoms that repeats every 12.2 Å.", "In the compound the chemical potential of Se is at most its element's, and wherever it is lower, the vacancy costs less by as much.", "This functional tends to spread holes that may really be localised, with a distortion and a deep level, and no starting structure was made to localise a single one.", "Only the neutral defect was calculated, though in a crystal with a gap a charged one may cost less.", "The values leave out spin–orbit coupling.", "The remaining notes are on the crystal's structure and ground state.", "The ground state's two gaps alone don't show whether spin–orbit coupling has inverted the bands."], "caution": "The crystal's structure or ground state is in some doubt; see the notes after the results.", "values": {"formation_energy_with_its_atom_put_in_its_element_eV": 3.75, "the_same_with_no_atom_moved_eV": 4.1, "element_as": "trigonal Se (space group P3_121)", "change_of_net_moment_muB": null}, "structure": {"cell": {"a": 3.669, "c": 6.432}, "sites": [["Pt", "2c", 0, 0.5, 0], ["Se", "2e", 0, 0, 0.25]], "relaxed_in": "r²SCAN", "starting_structure": "a calculated one, made by putting other elements into a structure from the Materials Project or the Crystallography Open Database and relaxing it with the learned potential PET-OMat"}, "ground_state": {"method": "r²SCAN", "program": "dft", "energy_above_hull_meV_per_atom": 17, "magnetic_order": "none"}, "notes_on_the_results": {"notes": ["Relaxing moves the nearest atoms: 4 Pt by 0.04 to 1.94 Å inwards. One Pt atom moves into the empty site and leaves its own, so the defect is an antisite beside a vacancy of Pt. The distances that shorten by 0.4 Å or more, to under 3.6 Å, are 2 Pt–Pt from 4.13 to 2.57 Å, 1 Pt–Pt from 3.67 to 2.60 Å and 1 Pt–Se from 5.16 to 3.43 Å.", "It has a moment of 0.49 μB. This cell's electrons don't divide between the spins in whole numbers, as a lone defect's would, so its moment is unsure. The crystal's gap in r²SCAN is 0.20 eV, and the vacancy leaves 2.0 holes in the valence band or near it. Its filled levels lie in the valence band or near it, so any electrons that it frees lie that low, which doesn't rule out a deep donor. Electrons or holes crowd the band of so small a cell, and an estimate of that, 0.08 eV, has been taken off the energy.", "A learned potential (PET-OMat) gave DFT its first guess. It also pushed the atoms around this vacancy to look for other minima, and the lowest that it reached in that way led DFT to the form that counts. Such a search can miss a still lower one. Also relaxed: the same site from its first guess, 0.13 eV higher (its largest move is Pt's 0.10 Å).", "The remaining notes are on the crystal's structure and ground state.", "In r²SCAN, a gap as narrow as this crystal's is often half the real one, or less."]}, "run_times": {"this_property": ["The learned potential PET-OMat, relaxations of a supercell with a vacancy (63 atoms, 1 defect position): 37 s on 16 vCPUs (AMD EPYC).", "r²SCAN relaxation in a fixed cell, 4 runs (2×2×2 k-mesh): from 29 s (63 atoms, 5 steps) to 63 s (63 atoms, spin-polarised, 6 steps) on 16 vCPUs (AMD EPYC), summing to 3.2 min.", "r²SCAN single point, 8 runs (63 atoms): from 35 s (2×2×2 k-mesh, spin-polarised) to 3.6 min (3×3×3 k-mesh, spin-polarised) on 16 vCPUs (AMD EPYC), summing to 9.6 min.", "r²SCAN single point (4 atoms, 432 k-points): 6 s on 4 vCPUs (AMD EPYC).", "Together these used 3.6 vCPU-hours.", "Its runs, timed or not, include those on the perfect crystal, but not any shared ones behind its element's energy."]}}